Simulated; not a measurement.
{"formula": "LiLa2SbO6", "space_group": "P2_1/c", "property": "surface energy and band edges", "of": {"face": "(1 0 -1)", "termination": "O, with O at 0.13 Å and O at 0.72 Å beneath it as cut"}, "method": {"name": "r²SCAN on a slab, with HSE06 for the band edges that are marked so", "program": "dft", "known_error": "In our tests on ten faces, ionisation energies were on average 0.4 eV off in HSE06 and 0.8 in r²SCAN, and up to 1.1 and 1.7 too low (MgO), and seven faces' affinities 0.3 and 0.4 eV off on average, and up to 0.9 and 1.2; the surface energy is untested."}, "notes": ["The band edges are the crystal's own, and leave out the face's states in the gap.", "The cut breaks 13.1 La–O (2.41 to 2.68 Å), 4.4 Li–O (2.16 Å) and 4.4 Sb–O (1.98 Å) bonds per nm², for the two new faces together.", "The slab is bare and stoichiometric. A learned potential (PET-OMat) chose its cut and starting positions, from which r²SCAN relaxed it, with its middle held. A reconstruction may have been missed.", "The values leave out spin–orbit coupling.", "The remaining notes are on the crystal's structure and ground state.", "The gap in r²SCAN is typically 20 to 30% too narrow, by our tests."], "structure": {"cell": {"a": 5.625, "b": 5.734, "c": 9.744, "beta": 125.01}, "sites": [["Li", "2a", 0, 0, 0], ["La", "4e", 0.2383, 0.0452, 0.749], ["Sb", "2d", 0.5, 0, 0.5], ["O", "4e", 0.1725, 0.1969, 0.4549], ["O", "4e", 0.2566, 0.718, 0.4507], ["O", "4e", 0.349, 0.0264, 0.2598]], "relaxed_in": "r²SCAN", "starting_structure": "a measured one from the Crystallography Open Database", "slab": {"atoms": 60, "thickness_A": 16.9, "surface_cell": {"a": 5.73, "b": 7.98, "gamma": 90.0}}}, "values": {"surface_energy_J_per_m2": 1.31, "ionisation_energy_eV": 6.48, "electron_affinity_eV": 1.55, "ionisation_energy_hse06_eV": 7.2, "electron_affinity_hse06_eV": 1.19, "gap_at_face_eV": 3.03, "filled_surface_states_above_valence_top_eV": 0.41, "empty_surface_states_below_conduction_bottom_eV": 1.49, "tensile_surface_stress_averaged_over_directions_N_per_m": 0.6, "outer_atoms_move_out_from_slab_middle_A": {"O": -0.2}}, "ground_state": {"method": "r²SCAN", "program": "dft", "energy_above_hull_meV_per_atom": 0, "magnetic_order": "none"}, "notes_on_the_results": {"notes": ["Another cut of this face gives 1.27 J/m²."]}, "run_times": {"this_property": ["The learned potential PET-OMat, first guess at the structure, which DFT may not use (20 atoms): 11 s on 4 vCPUs (AMD EPYC).", "The learned potential PET-OMat, screening and relaxations of candidate slabs, 3 runs (at most 128 atoms): from 2.2 min (1 face) to 16 min (14 faces) on 16 vCPUs (AMD EPYC), summing to 20 min.", "r²SCAN single point, 12 runs (cell with vacuum): from 15 s (40 atoms, 12 k-points) to 78 s (100 atoms, 12 k-points) on 16 vCPUs, summing to 5.8 min.", "r²SCAN single point, 7 runs: from 14 s (20 atoms, 60 k-points) to 34 s (20 atoms, 72 k-points) on 4 vCPUs, summing to 2.8 min.", "r²SCAN relaxation in a fixed cell, 10 runs (cell with vacuum): from 20 s (40 atoms, 9 k-points, 7 steps) to 98 s (100 atoms, 6 k-points, 9 steps) on 16 vCPUs, summing to 7.0 min.", "r²SCAN single point with band energies, 5 runs (12 k-points, cell with vacuum): from 58 s (60 atoms, bands at 22 k-points) to 2.3 min (100 atoms, bands at 22 k-points) on 16 vCPUs (AMD EPYC), summing to 7.3 min.", "r²SCAN single point with band energies, 2 runs (20 atoms, bands at 1 k-point): 22 s (24 k-points) and 25 s (36 k-points) on 4 vCPUs (Intel Xeon).", "HSE06 single point with band energies (20 atoms, 24 k-points, bands at 4 k-points): 15 s on 16 vCPUs (AMD EPYC).", "HSE06 single point, 5 runs (6 k-points, cell with vacuum): from 53 s (40 atoms) to 2.0 min (60 atoms) on 16 vCPUs, summing to 5.8 min.", "Together these used 13 vCPU-hours.", "These runs were for 5 cuts of its faces together."]}}